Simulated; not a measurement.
{"formula": "ZnSnAsP", "space_group": "I2_12_12_1", "property": "point defect", "of": {"defect": "Sn on Zn's site"}, "method": {"name": "r²SCAN supercell at one k-point, searched from several starting structures in PBEsol, corrected for its size, and set against HSE06's band edges", "program": "VASP 6.6.1, with our DFT code for the band edges and the permittivity, and pydefect 0.10.1 for the correction", "known_error": "This sort of defect wasn't checked systematically, but donors' levels deeper than 0.1 eV were 0.4 eV from measured ones on average, and anion vacancies' 0.6 eV; formation energies were 0.5 eV off for Schottky and Frenkel pairs, nearly all in halides, and a like calculation of neutral oxygen vacancies was 0.8 eV off."}, "notes": ["Charges from +2 to −2 were calculated, in a supercell of 48 atoms whose images lie 10.8 Å apart. There, at one mean-value k-point, away from Γ, VASP relaxed 21 defect structures with PBEsol, and then, with r²SCAN, the best at each charge that the defect held. A relaxation stops, often at its first step in the second functional, once it is predicted to gain under 4 meV more in the first or 8 meV in the second, and that gain is counted. One that runs out of steps may have up to 50 meV left. The size correction (after Kumagai and Oba) uses a static permittivity of 14.1 to 14.3 by axis.", "Only the nearest neighbours are listed, so longer bonds may be left out."], "caution": "Some of these results are doubtful; see the notes after them.", "values": {"host_band_gap_eV": 1.14, "stable_charges": [2, 1, 0], "further_charges_may_be_stable": true, "transition_levels": [{"charges": "+2/+1", "above_valence_band_eV": 1.09, "below_conduction_band_eV": 0.04}, {"charges": "+1/0", "above_valence_band_eV": null, "below_conduction_band_eV": null}], "formation_energy_with_fermi_level_at_valence_band_top_eV": {"+2": -0.43, "+1": 0.66, "0": null}, "formation_energy_with_fermi_level_in_mid_gap_eV": 0.7, "growth_for_these_energies": {"favours_the_defect": "most", "chemical_potentials_from_elements_at_0_K_eV": {"Sn": 0.0, "Zn": -0.74}, "in_equilibrium_with": ["the phases into which the crystal would decompose, in its place", "solid ZnSnAs₂ from the Materials Project", "solid SnAs (structure by analogy)"]}, "opposite_growth": {"chemical_potentials_from_elements_at_0_K_eV": {"Sn": -0.1, "Zn": -0.2}, "in_equilibrium_with": ["the phases into which the crystal would decompose, in its place", "solid ZnSnP₂ from the Materials Project", "solid ZnP₂ from the Materials Project", "solid Zn₃P₂ from the Materials Project"], "adds_to_formation_energy_eV": 0.65}, "unpaired_electrons": {"+2": 0, "+1": 1}}, "structure": {"cell": {"a": 5.737, "b": 5.766, "c": 11.557}, "sites": [["Zn", "4c", 0, 0.25, 0.1164], ["Sn", "4c", 0, 0.25, 0.6236], ["As", "4a", 0.779, 0, 0.25], ["P", "4b", 0.25, 0.0169, 0]], "relaxed_in": "r²SCAN", "starting_structure": "a calculated one, made by putting other elements into a structure from the Materials Project or the Crystallography Open Database and relaxing it with the learned potential PET-OMat"}, "ground_state": {"method": "r²SCAN", "program": "our DFT code", "energy_above_hull_meV_per_atom": 5, "magnetic_order": "none"}, "notes_on_the_results": {"notes": ["Aligned by the mean electrostatic potential, HSE06's valence-band top lies 0.22 eV below r²SCAN's, and its conduction-band bottom 0.17 eV above r²SCAN's, whose gap is 0.75 eV with the supercell's settings. These values leave out spin–orbit coupling, which narrows the ground state's gap by 0.06 eV. Unless it is said below, a deep level stays put while those edges move, so its depth changes by that edge's shift.", "The level (+1/0) isn't given: a further electron may well be held like the one before it, but this method can't show how deeply. It isn't known whether the defect can turn negative.", "At a charge of +2, it has 2 P at 2.53 Å and 2 As at 2.60 Å, where Zn had 2 P at 2.38 Å and 2 As at 2.46 Å. At a charge of +1, with one unpaired electron and 65% of the atoms' spin on one Sn, two P and one As, it has 2 P at 2.62 Å and 2 As at 2.67 Å, where Zn had 2 P at 2.38 Å and 2 As at 2.46 Å.", "At a charge of 0 it or the atoms near it can rearrange, but the best such structure that was found misses being stable by 0.04 eV where it comes nearest: it has 2 P at 2.59 Å and 2 As at 2.67 to 3.17 Å, where Zn had 2 P at 2.38 Å and 2 As at 2.46 Å, and lies 1.0 Å off the site.", "These energies put the crystal 5 meV per atom above its competing phases of other formulas, which is within the functional's error, so it is taken as level with them, which narrows the chemical potentials' range or fixes them.", "These further numbers aren't settled. By r²SCAN's own states, at +2, +1, 0, −1 and −2, (+1/0) lies 0.04 eV inside the conduction band.", "These numbers aren't settled, and are only for information. With the Fermi level at the valence-band top, the formation energy came out at 1.79 eV or less at a charge of 0. A bound isn't a run's energy, but that of the next charge with a weakly bound carrier added.", "With the Fermi level at the valence-band top, the formation energy is 3.57 eV at a charge of −1 and 5.02 eV at −2. By these runs those charges are never stable, and in a larger cell the defect may not keep them.", "With the Fermi level less than 0.22 eV above the valence-band top its energy is below zero, so it would form until it had pushed the Fermi level back.", "The remaining notes are on the crystal's structure and ground state.", "At its size, the gap in r²SCAN is typically 20 to 40% too narrow, by our tests, and can be under half the real one."]}, "run_times": {"this_property": ["Our DFT code, r²SCAN single point (8 atoms, 48 k-points): 7 s on 4 vCPUs (AMD EPYC).", "Our DFT code, HSE06 single point with band energies (8 atoms, 75 k-points, bands at 1 k-point): 56 s on 16 vCPUs (AMD EPYC).", "Our DFT code, r²SCAN single point with band energies (8 atoms, 5×5×5 k-mesh, bands at 4 k-points): 12 s on 4 vCPUs (AMD EPYC).", "Our DFT code, r²SCAN DFPT Γ-point phonons, permittivity and Born charges with their ground state (8 atoms, 200 k-points, further k-points of its own for the field's response): 6.9 min on 16 vCPUs (AMD EPYC).", "pydefect, finite-size charge corrections, 24 runs: 2 to 5 s each on 4 vCPUs, summing to 64 s.", "Its runs, timed or not, include those on the perfect crystal, and any on an element, but not those behind its hull of competing phases."]}}